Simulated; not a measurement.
{"formula": "Ag3TeSe2", "space_group": "C2/m", "property": "orbital make-up of the electronic states", "method": {"name": "r²SCAN+rVV10, with Löwdin's projections of the states", "program": "our DFT code", "known_error": "In our tests on 61 crystals, our DFT code and VASP agreed within 0.05 eV on a centre and 1 point on a share nine times in ten, but another choice of orbitals often changes a share by 10 to 60% of itself, and typically moves a centre by 0.1 eV, or by 0.3 for an early metal's d and 0.7 for a metal's p."}, "notes": ["Our DFT code projects the states on free atoms' orbitals, made orthogonal by Löwdin's method, and our own script averages over energy, so counts and shares are approximate.", "A shell's centre is the mean energy of the middle 80% of its filled states, over all its element's atoms, and its marks are the means around their 10% and 90% points. Its count includes its share of the bonds, so a formally empty shell has one too.", "Energies are from the Fermi level, and states are counted down to −12 eV, or −17 for Te 5s, Te 5p and Se 4p. A shell may have gaps between its marks, so its centre is a mean and needn't be a level. Weight in a distant band can pull a mark far out, and the centre too.", "Densities of states are of both spins, and are converged to about 5%, except beside narrow peaks and in dips. Those at the Fermi level are averaged over about 0.1 eV, so beside a steep edge they take in its tail.", "The rest of the states lies in shells that aren't named, such as most elements' outer s, or in no orbital, as between the atoms. Most metals' empty p shells aren't projected on, so their neighbours' counts and shares take in part of that weight.", "These states are calculated without spin–orbit coupling, which would split Se 4p and Te 5p."], "structure": {"cell": {"a": 23.301, "b": 4.405, "c": 5.71, "beta": 92.88}, "sites": [["Ag", "4i", 0.0621, 0, 0.4486], ["Ag", "4i", 0.2615, 0, 0.6912], ["Ag", "4i", 0.4263, 0, 0.2135], ["Te", "4i", 0.1496, 0, 0.8325], ["Se", "4i", 0.1788, 0, 0.2823], ["Se", "4i", 0.4619, 0, 0.7646]], "relaxed_in": "r²SCAN+rVV10", "starting_structure": "a calculated one from the Alexandria database"}, "values": {"filled_shells": {"Ag 4d": {"electrons_per_atom": 9.8, "centre_eV": -4.19, "lower_mark_eV": -5.3, "upper_mark_eV": -2.7}, "Te 5s": {"electrons_per_atom": 1.9, "centre_eV": -11.5, "lower_mark_eV": -13.8, "upper_mark_eV": -7.0}, "Te 5p": {"electrons_per_atom": 4.3, "centre_eV": -3.2, "lower_mark_eV": -5.8, "upper_mark_eV": -0.7}, "Se 4p": {"electrons_per_atom": 4.6, "centre_eV": -3.09, "lower_mark_eV": -5.6, "upper_mark_eV": -0.6}}, "states_at_the_fermi_level_per_eV_per_atom": 0.31, "mean_states_per_eV_per_atom_in_ranges_from_the_fermi_level": {"−1.5 to 0 eV": 0.59, "−0.3 to 0 eV": 0.42, "0 to 0.3 eV": 0.28, "0 to 1.5 eV": 0.22}, "shares_at_the_fermi_level_percent": {"Se 4p": 48, "Te 5p": 26, "Ag 4d": 18, "Te 5s": 1, "the rest": 7}, "states_at_the_fermi_level_per_eV_per_atom_of_its_element": {"Ag 4d": 0.11, "Te 5s": 0.013, "Te 5p": 0.49, "Se 4p": 0.45}}, "ground_state": {"method": "r²SCAN+rVV10", "program": "our DFT code", "energy_above_hull_meV_per_atom": 101, "magnetic_order": "none"}, "notes_on_the_results": {"notes": ["Within 1.5 eV of the Fermi level the density of states, per eV and atom and averaged over about 0.1 eV, is highest (0.81) at −1.40 eV. Within 1.5 eV of the Fermi level it is lowest (0.14) at +0.70 eV.", "The remaining notes are on the crystal's structure and ground state.", "Another structure of this formula, one from Alexandria in space group P2_1/m, lies 33 meV per atom below the crystal."]}, "run_times": {"this_property": ["Our DFT code, r²SCAN+rVV10 single point with density of states (12 atoms, 384 k-points, 2,700-point k-mesh for the density of states): 3.8 min on 16 vCPUs (Intel Xeon)."]}}